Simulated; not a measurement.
{"formula": "La4SnCBi", "space_group": "Cmcm", "property": "electric field gradients and quadrupole couplings", "method": {"name": "r²SCAN", "program": "dft", "known_error": "In our tests on 74 crystals, none a known magnet or with a U, 83 quadrupole couplings lay typically 10% from the measured ones, but small ones can be far off, and in four salts with nearly degenerate d orbitals Fe's Mössbauer splittings were mostly 1.6 to 3 times too large."}, "notes": ["The gradients are for atoms at rest. Vzz is the tensor's principal value of largest size. A coupling is the size of eQVzz/h, for the isotope's tabulated quadrupole moment Q (Stone, IAEA, INDC(NDS)-0833, 2021, and for Bi arXiv:2503.19488). A site's number counts its element's sites in the structure's order. The gradients are calculated with harder PAW data than usual, which can change the gradients at elements other than Bi by about a tenth.", "Spin–orbit coupling is left out, which can move the gradients at and beside Sn and Bi. In our tests it moved some heavy elements' by next to nothing, and Bi's in Bi₂Se₃ by over half.", "The gradients are those of the magnetic state, whose order, uneven filling of the orbitals or slight distortion can give a site a gradient or an asymmetry that the structure's symmetry forbids. Where it makes a site's atoms differ, the largest is given. An NQR line leaves out the hyperfine field of that order, which would split it."], "caution": "Some of these results are doubtful; see the notes after them.", "structure": {"cell": {"a": 7.185, "b": 17.278, "c": 7.177}, "sites": [["La", "4c", 0, 0.0779, 0.25], ["La", "4c", 0, 0.4108, 0.25], ["La", "8d", 0.25, 0.25, 0], ["Sn", "4c", 0, 0.889, 0.25], ["C", "4c", 0, 0.2713, 0.25], ["Bi", "4c", 0, 0.61, 0.25]], "relaxed_in": "r²SCAN", "starting_structure": "a calculated one from the Alexandria database"}, "values": {"sites": {"La1": {"Vzz_1e21_V_per_m2": 6.81, "asymmetry": 0.72, "isotope": "139La", "quadrupole_coupling_size_MHz": 33.9, "highest_NQR_line_MHz": 6.87}, "La2": {"Vzz_1e21_V_per_m2": -15.7, "asymmetry": 0.38, "isotope": "139La", "quadrupole_coupling_size_MHz": 78.0, "highest_NQR_line_MHz": 16.5}, "La3": {"Vzz_1e21_V_per_m2": -33.8, "asymmetry": 0.23, "isotope": "139La", "quadrupole_coupling_size_MHz": 168, "highest_NQR_line_MHz": 35.8}, "Sn": {"Vzz_1e21_V_per_m2": -7.81, "asymmetry": 0.15}, "C": {"Vzz_1e21_V_per_m2": 1.41, "asymmetry": 0.02}, "Bi": {"Vzz_1e21_V_per_m2": -13.9, "asymmetry": 0.77, "Vzz_axis": "along b (towards a neighbouring La)", "isotope": "209Bi", "quadrupole_coupling_size_MHz": 142, "highest_NQR_line_MHz": 22.5}}}, "ground_state": {"method": "r²SCAN", "program": "dft", "energy_above_hull_meV_per_atom": 46, "magnetic_order": "ferromagnetic"}, "notes_on_the_results": {"notes": ["By Löwdin's projections, Bi's p orbital along the axis of Vzz holds 1.32 electrons, and the two across it 1.29 each on average. These counts move charge from anions to cations, so they compare only between sites with like neighbours, and to about 0.03 electron. In our tests an imbalance of under 0.2 electron followed the gradient poorly.", "At La1, La2, La3, Sn and C, a coarser mesh of k-points may change the gradient by up to a quarter, or by 0.04 × 10²¹ V/m² where it is small.", "The remaining notes are on the crystal's structure and ground state.", "DFT often gives a metal weak moments that the real one lacks, so this one's may not be real."]}, "run_times": {"this_property": ["r²SCAN single point with electric field gradients, 2 runs (14 atoms, spin-polarised, 800 eV cutoff): 2.1 min (200 k-points) and 3.7 min (480 k-points) on 16 vCPUs (AMD EPYC).", "r²SCAN single point (14 atoms, 200 k-points, spin-polarised): 70 s on 16 vCPUs (AMD EPYC).", "Together these used 1.8 vCPU-hours."]}}